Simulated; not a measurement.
{"formula": "LiCa2SiN3", "space_group": "P2_1/c", "property": "Seebeck coefficient against doping and temperature", "of": {"carriers": "electrons"}, "method": {"name": "Boltzmann equation at a constant relaxation time, on r²SCAN's bands with spin–orbit coupling", "program": "The DFT code and BoltzTraP2 26.3.1", "known_error": "In our only tests with gaps over 1 eV in r²SCAN, on three oxides and TiCoSb, whose gaps reach 2.2 eV, it fell short of all 14 measured coefficients, typically by a third. Our checks add no k-points between the lines that a note describes, so a value can occasionally be off by several times what they show, above all where many bands cross near an edge, as in a supercell."}, "notes": ["Each mass is that of one parabolic band with as many electrons and the same conductivity or Seebeck coefficient.", "The values without an axis are for grains of all orientations side by side. In so low a symmetry the axes are the conductivity's principal ones, which are found anew at each doping and temperature.", "While one sign of carrier conducts, the coefficient depends on how the relaxation time changes with energy, and not on its length. The second set of values has scattering in proportion to the density of states, which in doped crystals missed measurements by more, nearly always falling short, and sometimes had the wrong sign.", "The highest power factor is sought among the dopings of 10¹⁷ to 10²¹ per cm³ that give the coefficient the carriers' own sign, and leave the Fermi level within 0.5 eV of the gap.", "Doping only moves the Fermi level in the static crystal's bands, which is crude at 10²¹ per cm³. Phonon drag and polarons are left out, and whether the crystal can be so doped or so heated isn't calculated.", "The remaining notes are on the crystal's structure and ground state.", "The gap in r²SCAN is typically 20 to 30% too narrow, by our tests."], "values": {"net_doping_per_cm3": [1e+18, 1e+19, 1e+20, 1e+21], "seebeck_coefficient_microvolt_per_K": {"300 K": [-633, -435, -240, -66], "600 K": [-704, -506, -308, -121], "900 K": [-748, -549, -352, -161]}, "seebeck_coefficient_with_scattering_by_density_of_states_microvolt_per_K": {"300 K": [-594, -396, -206, -40], "600 K": [-669, -471, -274, -89], "900 K": [-711, -512, -315, -124]}, "seebeck_coefficient_by_axis_microvolt_per_K": {"best conducting": {"300 K": [-624, -426, -229, -88], "600 K": [-680, -482, -283, -143], "900 K": [-766, -567, -369, -174]}, "second": {"300 K": [-644, -446, -253, -36], "600 K": [-726, -528, -331, -91], "900 K": [-723, -525, -327, -140]}, "third": {"300 K": [-638, -440, -250, -83], "600 K": [-715, -516, -319, -123], "900 K": [-758, -559, -361, -170]}}, "conductivity_over_relaxation_time_1e18_per_ohm_m_s": {"300 K": [0.015, 0.15, 1.5, 12], "600 K": [0.012, 0.12, 1.2, 10], "900 K": [0.01, 0.1, 1.0, 9.1]}, "conductivity_over_relaxation_time_by_axis_1e18_per_ohm_m_s": {"best conducting": {"300 K": [0.023, 0.23, 2.3, 16], "600 K": [0.017, 0.17, 1.6, 16], "900 K": [0.015, 0.15, 1.5, 14]}, "second": {"300 K": [0.017, 0.17, 1.7, 16], "600 K": [0.016, 0.16, 1.6, 12], "900 K": [0.013, 0.13, 1.2, 9.7]}, "third": {"300 K": [0.0048, 0.048, 0.47, 4.8], "600 K": [0.0044, 0.044, 0.43, 4.0], "900 K": [0.0038, 0.038, 0.38, 3.5]}}, "fermi_level_above_the_conduction_band_bottom_eV": {"300 K": [-0.13, -0.07, 0.0, 0.11], "600 K": [-0.31, -0.19, -0.07, 0.09], "900 K": [-0.52, -0.34, -0.15, 0.06]}, "conductivity_mass_in_electron_masses": {"300 K": [1.9, 1.9, 1.9, 2.3], "600 K": [2.3, 2.3, 2.3, 2.7], "900 K": [2.7, 2.7, 2.7, 3.1]}, "seebeck_mass_in_electron_masses": {"300 K": [3.0, 3.0, 2.9, 2.2], "600 K": [2.6, 2.6, 2.5, 2.3], "900 K": [2.4, 2.4, 2.4, 2.3]}, "highest_power_factor_over_relaxation_time_1e10_W_per_m_K2_s": {"300 K": 9.8, "600 K": 17, "900 K": 24}, "doping_at_that_power_factor_per_cm3": {"300 K": 3e+20, "600 K": 5e+20, "900 K": 8e+20}, "seebeck_coefficient_at_that_power_factor_microvolt_per_K": {"300 K": -163, "600 K": -177, "900 K": -176}, "gap_of_these_bands_eV": 3.3}, "structure": {"cell": {"a": 6.214, "b": 5.935, "c": 9.608, "beta": 95.21}, "sites": [["Li", "4e", 0.1698, 0.1365, 0.0861], ["Ca", "4e", 0.0863, 0.6913, 0.169], ["Ca", "4e", 0.4457, 0.1313, 0.8413], ["Si", "4e", 0.3469, 0.5989, 0.9246], ["N", "4e", 0.2362, 0.0254, 0.275], ["N", "4e", 0.2382, 0.6374, 0.4512], ["N", "4e", 0.3562, 0.069, 0.5797]], "relaxed_in": "r²SCAN", "starting_structure": "a calculated one from the Materials Cloud three-dimensional crystals database, as copied in the data set Massive Atomic Diversity"}, "ground_state": {"method": "r²SCAN", "program": "dft", "energy_above_hull_meV_per_atom": 49, "magnetic_order": "none"}, "notes_on_the_results": {"notes": ["The bands have a gap of 3.30 eV, against a gap of 3.30 eV without spin–orbit coupling.", "Within 0.3 eV of their bottom, the conduction bands have minima at a point near k = (0.3, 0, −0.29) (2 valleys) and at a point near k = (0, 0.08, 0) (2 valleys, 0.20 eV higher). Here k is in the reciprocal axes of the conventional cell. Valleys with a barrier of under 15 meV between them count as one. Where two bands cross, the interpolation can make the crossing look like a valley.", "The sums count the calculated bands' states within 1.2 eV of the band edges, with BoltzTraP2's limit on the Fermi function's argument (fd._FD_XMAX) set to 60. For the second set, our script finds the mean squared velocity at each energy in bins of 0.005 meV, on up to eight randomly shifted k-meshes.", "BoltzTraP2 interpolated the bands from 712 k-points that symmetry leaves distinct, and misses further points near the edges by about 1 meV. The crystal's lattice planes lie up to 9.6 Å apart, so each k-point near a band edge was put on a line of 12 across the zone, at right angles to those planes. As a check, the sums were repeated with lines of half as many, and with a Fourier series that is smoother from one line to the next, each time with other random shifts. That changes the given tables of Seebeck coefficients and conductivities by 3% or less, with a coefficient's size taken as at least 86 μV/K and at most 500."]}, "run_times": {"this_property": ["r²SCAN+SOC single point with band energies, 3 runs (28 atoms, 24 k-points): from 31 s (bands at 39 k-points) to 3.4 min (bands at 168 k-points) on 16 vCPUs, summing to 4.8 min.", "r²SCAN+SOC single point with band energies, 3 runs (28 atoms, 24 k-points): from 1.9 min (bands at 167 k-points) to 2.2 min (bands at 166 k-points) on 16 vCPUs (Intel Xeon), summing to 6.0 min.", "BoltzTraP2, band interpolation and Boltzmann transport, 3 runs (28 atoms, 22 bands): from 14 s (430 irreducible k-points) to 21 s (712 irreducible k-points) on 4 vCPUs (AMD EPYC), summing to 49 s.", "BoltzTraP2, band interpolation and search for valleys (28 atoms, 22 bands, 219 irreducible k-points): 4 s on 4 vCPUs (AMD EPYC).", "Together these used 3.0 vCPU-hours."]}}